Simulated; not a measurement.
{"material": "amorphous Zn₅₀Sn₂₉Ga₂₁ oxide", "family": "amorphous oxide semiconductors", "design": {"base": "Zn", "second": "Ga", "second_percent": 21, "third": "Sn", "third_percent": 29, "fourth": null, "fourth_percent": 0}, "nominal_atomic_percent": {"Ga": 8.77, "O": 58.25, "Sn": 12.11, "Zn": 20.88}, "method": "The learned potential PET-MAD-S 1.6 cooled 6 melts of about 99 atoms (starting temperature 3400 to 3900 K) at 74 to 85 K/ps, with its pressure corrected to DFT's, to 45% of their starting temperature, and then to 300 K in a few ps. r²SCAN+rVV10 then relaxed each glass's atoms and volume at 0 K. Springs kept the hot anions from pairing. So fast a quench leaves more disorder than a real glass has, and the composition may really crystallise or unmix. VASP then calculated the cells in r²SCAN+rVV10 at one k-point, without spin. A cell counts as relaxed if no force is over 0.15 eV/Å. A learned potential proposes how the ions follow a strain or a field, and directions in which it slides are pinned. That can leave one cell's modulus a fifth too high. The moduli are Voigt's averages, an upper bound. Neighbours are counted within 1.32 times the cation's usual distance to its three nearest anions, and their means are over the cations. The mean bond length averages each kind of bond's median. The formation energy is from the elements' crystals and molecules, whose runs had their own cutoff and k-meshes, with no correction. The electrons' responses are plain r²SCAN's. ε∞ is from our DFT code, by perturbation theory on a 3×3×3 mesh, with the cells as VASP had relaxed them. The ions' part of κ is VASP's, with Born charges from a finite field at one k-point. The spectrum is VASP's, of independent electrons on a 3×3×3 mesh, with the empty bands raised by HSE06's shift. Tauc's line is fitted where α is 30,000 to 200,000 per cm, and no gap is given where it ends well below the cells' lowest transitions. The index is at 633 nm, from our DFT code's ε∞, with that spectrum's dispersion.", "check_against_measurements": {"summary": "Against measurements on dense films and bulk glasses of oxides and oxynitrides, this method's mean error, and its root-mean-square error in a change, were: density 1% low and 5% (45 cases); Young's modulus 18% low and 21% (29 cases); index 1% high and 3% (34 cases); dielectric constant κ 3% low and 37% (76 cases); Tauc gap 13% low and 23% (31 cases, and 1 with no value). Over amorphous materials of all sorts, they were 1% high and 2% for 50 bond lengths, and 1% high and 13% for 53 coordination numbers. No formation energy or thermal conductivity was compared. Those cases had ε∞ from VASP's finite field at one k-point, so the index and κ with our DFT code's ε∞ haven't been compared with measurements.", "properties": {"density": {"bar": "met", "least_change_taken_as_resolved": "12%"}, "Young's modulus": {"bar": "missed, with an error in a change of 21% (23% among films), against a bar of 11% and 64% for predicting no change", "least_change_taken_as_resolved": "26%"}, "refractive index": {"bar": "missed, with an error in a change of 4.1% among films, against a bar of 3.5% and 19% for predicting no change", "least_change_taken_as_resolved": "7%"}, "dielectric constant κ": {"bar": "missed, with an error in a change of 37% (45% among films), against a bar of 15% and 90% for predicting no change", "least_change_taken_as_resolved": "57%"}, "mean bond length": {"bar": "missed, with an error in a change of 2.7% among films, against a bar of 2% and 22% for predicting no change", "least_change_taken_as_resolved": "4%"}, "mean coordination number": {"bar": "missed, with an error in a change of 13% (15% among films), against a bar of 10% and 69% for predicting no change", "least_change_taken_as_resolved": "17%"}}}, "density_g_per_cm3": {"mean": 5.906, "standard_error": 0.057, "cells": 6}, "youngs_modulus_gpa": {"mean": 109.605, "standard_error": 3.003, "cells": 6}, "refractive_index": {"mean": 2.065, "standard_error": 0.008, "cells": 4}, "static_dielectric_constant": {"mean": 13.325, "standard_error": 0.392, "cells": 4}, "mean_coordination": {"mean": 4.831, "standard_error": 0.036, "cells": 6}, "mean_bond_length_angstrom": {"mean": 2.0, "standard_error": 0.004, "cells": 6}, "formation_energy_ev_per_atom": {"mean": -1.729, "standard_error": 0.007, "cells": 6}, "reuss_lower_bound_on_youngs_modulus_gpa": 104.799, "neighbours": {"Ga": {"O": {"number": 4.5, "median_distance_angstrom": 1.882}}, "O": {"Ga": {"number": 0.676, "median_distance_angstrom": 1.882}, "Sn": {"number": 1.205, "median_distance_angstrom": 2.064}, "Zn": {"number": 1.581, "median_distance_angstrom": 2.003}}, "Sn": {"O": {"number": 5.792, "median_distance_angstrom": 2.064}}, "Zn": {"O": {"number": 4.411, "median_distance_angstrom": 2.003}}}, "notes_on_the_results": {"remarks": ["HSE06's highest filled and lowest empty levels at Γ, which may be a defect's, lie 2.44, 1.96, 2.53, 2.50 eV apart in the cells. It puts the six levels on each side of the gap 1.23 eV further apart, on average, than r²SCAN does.", "No Tauc gap is given, since the fitted line ends below the cells' lowest transitions.", "The cells' own indices are 2.075, 2.082, 2.052, 2.052, and those cells' mean density is 5.842 g/cm³."]}, "run_times": ["r²SCAN response to a field in our DFT code, 4 runs (96 to 103 atoms): 27 to 32 s each on one H100."]}